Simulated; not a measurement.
{"formula": "Y3MgZn4", "space_group": "R-3m", "property": "surface energy and work function", "of": {"face": "(0 0 0 1)", "termination": "half a plane of Mg, with Zn at 1.03 Å beneath it as cut"}, "method": {"name": "r²SCAN on a slab", "program": "dft", "known_error": "In our r²SCAN tests, work functions were 0.2 eV too low on average and up to 0.7 (37 faces of 16 crystals), and five elements' mean surface energies within 21% of measurement; compounds' are untested."}, "notes": ["The surface stress is rough: in our test on one face of a metal, it went from 0.8 to 1.9 N/m with the mesh and the thickness.", "The cut leaves half of one plane on each side, and a face that ends in a whole plane can have very different values.", "The cut breaks 19.1 Mg–Zn (3.02 to 3.09 Å), 14.3 Y–Mg (3.42 Å) and 9.6 Y–Zn (2.93 Å) bonds per nm², for the two new faces together.", "The slab is bare and stoichiometric. A learned potential (PET-OMat) chose its cut and starting positions, from which r²SCAN relaxed it. A reconstruction may have been missed, and no other thickness was tried."], "values": {"surface_energy_J_per_m2": 1.19, "work_function_eV": 3.88, "tensile_surface_stress_averaged_over_directions_N_per_m": 0.5, "outer_atoms_move_out_from_slab_middle_A": {"Mg": -0.32}}, "structure": {"cell": {"a": 4.915, "c": 24.504}, "sites": [["Y", "3a", 0, 0, 0], ["Y", "6c", 0, 0, 0.2445], ["Mg", "3b", 0, 0, 0.5], ["Zn", "6c", 0, 0, 0.1248], ["Zn", "6c", 0, 0, 0.3741]], "relaxed_in": "r²SCAN", "starting_structure": "a calculated one from the Alexandria database", "slab": {"atoms": 32, "thickness_A": 16.3, "surface_cell": {"a": 4.91, "b": 8.51, "gamma": 90.0}}}, "ground_state": {"method": "r²SCAN", "program": "dft", "energy_above_hull_meV_per_atom": 35, "magnetic_order": "none"}, "notes_on_the_results": {"notes": ["Another cut of this face gives 1.23 J/m², as the mean of its two sides.", "Another cut of this face gives 1.19 J/m², as the mean of its two sides."]}, "run_times": {"this_property": ["The learned potential PET-OMat, first guess at the structure, which DFT may not use (8 atoms): 7 s on 4 vCPUs (AMD EPYC).", "The learned potential PET-OMat, screening and relaxations of candidate slabs, 3 runs (at most 112 atoms): from 33 s (1 face) to 3.7 min (15 faces) on 16 vCPUs (AMD EPYC), summing to 5.3 min.", "r²SCAN relaxation in a fixed cell, 7 runs (cell with vacuum): from 24 s (16 atoms, 64 k-points, 4 steps) to 2.1 min (24 atoms, 64 k-points, 6 steps) on 16 vCPUs (Intel Xeon), summing to 11 min.", "r²SCAN single point, 11 runs: from 15 s (16 atoms, 121 k-points, cell with vacuum) to 4.3 min (48 atoms, 44 k-points, cell with vacuum) on 16 vCPUs (Intel Xeon), summing to 15 min.", "r²SCAN single point (8 atoms, 968 k-points): 60 s on 4 vCPUs (Intel Xeon).", "Together these used 8.5 vCPU-hours.", "These runs were for 7 cuts of its faces together."]}}